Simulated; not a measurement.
{"fragment": "IrF", "formula": "IrF", "covered_by": "Si*, 17 in the cell, or 16.5 a nm²", "face": "Ir(111)", "about": "Part of a network of reactions for the thermal atomic layer deposition of Ir on itself. The slab was cut from the crystal at rev-vdW-DF2's lattice (a = 3.859 Å), and is 11.1 Å thick, with its lowest 67% of atoms held. In rev-vdW-DF2's tests of this slab with Cl, CO and an adatom, a finer k-mesh than the energies' moved an energy of adsorption by up to 0.02 eV (1.0%), a wider cell (where the site was the same) by 0.05 eV (2.3%), and more held layers by 0.06 eV (2.9%), where the percentages are of those energies' mean size.", "method": "Plane-wave PAW DFT in our DFT code. rev-vdW-DF2 made the structures and vibrations, from starts that learned potentials proposed, and r²SCAN+rVV10, optB88-vdW and RPBE are single points on those structures. optB88-vdW is close kin to rev-vdW-DF2, so their agreement shows little. RPBE has no dispersion, so it binds large fragments too weakly, to the slab and to each other. A star marks what is adsorbed. Energies are electronic, with no zero-point energy unless they say so. PET-MAD ran with D3 dispersion. The slab is Ir96, with its lowest 64 atoms held, in a cell of 1.03 nm² by 30 Å, with a dipole correction. Its k-mesh is 2×2 shifted for structures and 3×3 shifted for energies, which are extrapolated from a Gaussian smearing of 0.2 eV. Each energy had a search for lower electronic states. rev-vdW-DF2's also tested for a magnet, and the other methods have spin only where it found one. In a bond or a structure the slab's atoms are marked (s) and the layer's (l), and z is from the slab's highest atom under the layer alone. Atoms count as bonded within 1.22 times the sum of their covalent radii plus 0.1 Å, and hollows of different stacking aren't told apart. Wavenumbers are with the slab held still, so by the reduced mass the stretch of a bond to one of its atoms is too low, by up to about half where that atom is much the lighter. The layer is held still too, so the stretch of a heavy atom's bond to one of its light atoms can be several times too low. The layer serves as the surface. Its atoms stay near their places in the lowest arrangement found in which all touch the slab, and none of the slab's moves by over about 1.8 Å. Each energy is taken against that layer alone. Whatever the equation names is added to the whole layer. Whether such a layer would form, or last at a process's temperature, isn't tested here.", "the_layer_alone_in_rev-vdW-DF2": {"copies_by_their_bonds": {"Si to 3 Ir": 10, "Si to 2 Ir": 3, "Si to 1 Ir": 2, "no bond to the slab": 1, "Si to 4 Ir": 1}, "contacts_of_bonding_length_between_copies": {"Si–Si": 34}}, "known_errors": ["Against 9 binding energies of H, O and small molecules on Ru, Rh and Ir, derived from measurements, the mean absolute error was 0.33 eV (29% of the mean size) in rev-vdW-DF2, 0.49 (43%) in r²SCAN+rVV10, 0.33 (29%) in optB88-vdW and 0.29 (25%) in RPBE. In rev-vdW-DF2, all of them were too strong. RPBE's error is mostly that of NH₃ and two alkanes, which it binds too weakly or not at all. In rev-vdW-DF2, 7 differences between them of over 0.2 eV (0.61 on average) were 25% off, and 100% had the right sign. So rev-vdW-DF2 missed our pass mark (0.2 eV and 25%, with differences under 50% off and 85% right in sign). Trends between faces are barely tested. No measured case had a halogen, a precursor or a large ligand, or was on Mo or a compound.", "In all 26 whole reactions that were checked against tabulated enthalpies (of metal halides, carbonyls and RuO₄), all four methods put the way from the gaseous precursor to the film too far uphill, by a mean 1.6 to 1.9 eV a molecule (47% to 57% of the mean size). Their spread doesn't show this error, and how it's shared among the steps is unknown.", "That check is of clean faces. Among spectators only two values were checked, water's binding among O on Ru and CO's barrier to burning among O on Rh (with 0.44 of a layer, against the measured 0.5), and the mean absolute error was 0.18 eV (20% of the mean size) in rev-vdW-DF2, 0.33 (37%) in r²SCAN+rVV10, 0.18 (21%) in optB88-vdW and 0.27 (30%) in RPBE. These are too few for a pass.", "A lower arrangement may exist. A fragment that is no step's reactant has seldom had such a start.", "Of 161 random states and tops on covered faces, a search twice as long from another seed found one lower by over 0.1 eV for 29 (18%), by 1.12 eV at most, and only a higher one for 25. It found one for 1 of the 2 that had none.", "In 14 random cases with no spin in the narrower cells, VASP's r²SCAN+rVV10 gave the saddles' heights over their two ends within 0.008 eV of this program's on average (1.0% of their mean size), and 0.04 eV at worst."], "search": "The learned potential PET-MAD relaxed 40 starts, and then 16 changes to the lowest. Another learned potential relaxed the lowest again, with more starts. DFT relaxed 5 of the proposed structures.", "reaction": "Ir(solid) + HF(g) → IrF* + 0.5 H2(g)", "its_energy_eV": {"covered": {"rev-vdW-DF2": -0.93, "r²SCAN+rVV10": -1.25, "optB88-vdW": -1.08, "RPBE": -1.04, "range": "0.32 eV, 30% of their mean size (0.32 eV without RPBE)", "signs": "agree"}, "clean": {"rev-vdW-DF2": 0.7, "r²SCAN+rVV10": 0.65, "optB88-vdW": 0.57, "RPBE": 0.7}}, "rise_from_the_clean_face_eV": {"rev-vdW-DF2": -1.63, "r²SCAN+rVV10": -1.9, "optB88-vdW": -1.65, "RPBE": -1.73, "range": "0.27 eV, 16% of their mean size (0.27 eV without RPBE)", "signs": "agree"}, "in_rev-vdW-DF2": {"bonded": "Ir to 1 Ir and 3 Si", "bonded_on_the_clean_face": "Ir to 3 Ir", "bonds_to_the_slab_Å": {"Ir1–Si(l)": [2.27, 2.27, 2.28], "Ir1–Ir(s)": [3.07]}, "own_bonds_Å": {"Ir1–F2": 1.92}, "bader_charge_e": -1.72, "bader_charges_e": {"Ir1": -1.13, "F2": -0.59}, "work_function_eV": {"the_layer_alone": 4.67, "with_it": 5.24}, "wavenumbers_cm-1": "72 73 146 157 158 568", "structure_Å": "Ir1 0.00 0.00 2.91; F2 0.03 0.01 4.83; Ir(s) 0.00 -0.02 -0.16; Si(l) -0.07 1.87 1.62; Si(l) 1.56 -1.06 1.64; Si(l) -1.58 -0.95 1.58"}, "doubts": ["Some of these results are doubtful; see the notes after them."], "notes_on_the_results": {"doubts": ["IrF* moves distant atoms of the slab or the layer by up to 0.48 Å, so its energy may include a change of the face itself.", "The layer itself may not last. In rev-vdW-DF2 a structure of it in which a copy rose out of contact with the slab lay 0.70 eV lower, and was set aside."]}, "run_times": ["a search for a fragment's layers with the learned potential PET-MAD (114 atoms): 1,962 s on 16 vCPUs (AMD EPYC).", "anneals by molecular dynamics, and relaxations with a learned potential, and not DFT (113 atoms): 117 s on one shared H100.", "relaxations with a learned potential, and not DFT, 2 runs (113 to 115 atoms): 1 to 12 s each on one shared H100.", "rev-vdW-DF2 relaxation of a slab in our DFT code, 10 runs (113 to 115 atoms): 109 to 800 s each on 16 vCPUs (AMD EPYC, Intel Xeon).", "rev-vdW-DF2 single point on a slab in our DFT code, with a search for lower electronic states, 6 runs (113 to 115 atoms): 60 to 1,953 s each on 16 vCPUs (AMD EPYC, Intel Xeon).", "a search for a fragment's poses with the learned potential PET-MAD (115 atoms): 337 s on 16 vCPUs (Intel Xeon).", "r²SCAN+rVV10 single point on a slab in our DFT code, with a search for lower electronic states, 3 runs (113 to 115 atoms): 243 to 483 s each on 16 vCPUs (AMD EPYC).", "optB88-vdW single point on a slab in our DFT code, with a search for lower electronic states, 3 runs (113 to 115 atoms): 91 to 248 s each on 16 vCPUs (AMD EPYC, Intel Xeon).", "RPBE single point on a slab in our DFT code, with a search for lower electronic states, 3 runs (113 to 115 atoms): 75 to 132 s each on 16 vCPUs (AMD EPYC, Intel Xeon).", "rev-vdW-DF2 force constants of an adsorbate by finite differences in our DFT code (115 atoms): 874 s on 16 vCPUs (Intel Xeon)."]}